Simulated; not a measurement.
{"material": "amorphous Si₉₅B₅ oxynitride with 80% N", "family": "silicate glasses and oxynitrides", "design": {"base": "Si", "second": "B", "second_percent": 5, "third": null, "third_percent": 0, "fourth": null, "fourth_percent": 0, "nitrogen": 80}, "nominal_atomic_percent": {"B": 2.07, "N": 46.81, "O": 11.7, "Si": 39.41}, "method": "One cell of this glass, which learned potentials quenched from the melt and DFT then relaxed. One cell's values scatter about the glass's. Springs kept the hot anions from pairing. So fast a quench leaves more disorder than a real glass has, and the composition may really crystallise or unmix. VASP then calculated the cells in r²SCAN+rVV10 at one k-point, without spin. A cell counts as relaxed if no force is over 0.15 eV/Å. A learned potential proposes how the ions follow a strain or a field, and directions in which it slides are pinned. That can leave one cell's modulus a fifth too high. The moduli are Voigt's averages, an upper bound. Neighbours are counted within 1.32 times the cation's usual distance to its three nearest anions, and their means are over the cations. The mean bond length averages each kind of bond's median. The formation energy is from the elements' crystals and molecules, whose runs had their own cutoff and k-meshes, with no correction. The electrons' responses are plain r²SCAN's. The spectrum is of independent electrons on a finer mesh, with the empty bands raised by HSE06's shift. Tauc's line is fitted where α is 30,000 to 200,000 per cm, and no gap is given where it ends well below the cells' lowest transitions. The index is at 633 nm, from ε∞ in a finite field, with that spectrum's dispersion.", "check_against_measurements": {"summary": "Against measurements on dense films and bulk glasses of oxides and oxynitrides, this method's mean error, and its root-mean-square error in a change, were: density 1% low and 5% (45 cases); Young's modulus 18% low and 21% (29 cases); index 1% high and 3% (34 cases); dielectric constant κ 3% low and 37% (76 cases); Tauc gap 13% low and 23% (31 cases, and 1 with no value). Over amorphous materials of all sorts, they were 1% high and 2% for 50 bond lengths, and 1% high and 13% for 53 coordination numbers. No formation energy or thermal conductivity was compared.", "properties": {"density": {"bar": "met", "least_change_taken_as_resolved": "12%"}, "Young's modulus": {"bar": "missed, with an error in a change of 21% (23% among films), against a bar of 11% and 64% for predicting no change", "least_change_taken_as_resolved": "26%"}, "refractive index": {"bar": "missed, with an error in a change of 4.1% among films, against a bar of 3.5% and 19% for predicting no change", "least_change_taken_as_resolved": "7%"}, "dielectric constant κ": {"bar": "missed, with an error in a change of 37% (45% among films), against a bar of 15% and 90% for predicting no change", "least_change_taken_as_resolved": "57%"}, "Tauc gap": {"bar": "missed, with an error in a change of 23%, against a bar of 9% and 39% for predicting no change", "least_change_taken_as_resolved": "26%"}, "mean bond length": {"bar": "missed, with an error in a change of 2.7% among films, against a bar of 2% and 22% for predicting no change", "least_change_taken_as_resolved": "4%"}, "mean coordination number": {"bar": "missed, with an error in a change of 13% (15% among films), against a bar of 10% and 69% for predicting no change", "least_change_taken_as_resolved": "17%"}}}, "caution": "Some of these results are doubtful; see the notes after them.", "atoms_in_the_cell": {"B": 2, "N": 46, "O": 12, "Si": 39}, "density_g_per_cm3": 2.963, "youngs_modulus_gpa": 217.23, "mean_coordination": 3.927, "mean_bond_length_angstrom": 1.717, "formation_energy_ev_per_atom": -1.358, "static_dielectric_constant": 8.374, "refractive_index": 1.957, "tauc_gap_ev": 4.313, "bulk_modulus_gpa": 140.684, "shear_modulus_gpa": 87.406, "electronic_dielectric_constant": 3.726, "hse06_gap_between_levels_at_gamma_ev": 3.467, "failures": [], "structure_from_the_learned_potential": {"cubic_cell_side_angstrom": 10.308, "positions_angstrom": {"B": [[3.698, 9.92, 8.681], [0.133, 7.555, 5.228]], "N": [[5.218, 7.897, 0.88], [3.79, 10.176, 10.128], [0.648, 8.748, 5.924], [4.355, 2.599, 3.776], [5.475, 1.391, 6.265], [6.03, 6.13, 6.779], [2.889, 6.45, 0.834], [9.297, 6.665, 9.807], [8.706, 9.833, 5.046], [0.152, 1.211, 7.944], [7.627, 9.1, 2.362], [3.078, 3.907, 1.696], [1.219, 1.031, 5.491], [8.14, 3.759, 0.534], [0.848, 0.518, 0.634], [5.68, 4.548, 2.505], [2.25, 1.249, 2.848], [10.243, 9.091, 8.869], [6.424, 3.668, 5.19], [7.69, 0.011, 7.524], [6.231, 8.777, 5.727], [5.17, 5.115, 10.259], [5.003, 3.785, 7.744], [7.486, 6.445, 1.272], [4.356, 6.669, 8.62], [2.392, 2.612, 6.95], [1.771, 7.223, 7.867], [8.251, 4.498, 3.248], [8.792, 1.212, 9.629], [8.486, 5.23, 6.162], [7.405, 8.737, 9.759], [6.703, 6.342, 4.226], [2.425, 9.986, 7.861], [4.043, 10.277, 4.805], [7.272, 5.464, 8.744], [7.971, 2.798, 7.351], [2.647, 5.25, 6.636], [0.602, 4.864, 0.767], [3.027, 8.814, 2.435], [1.962, 3.731, 4.271], [4.95, 9.692, 8.015], [5.236, 0.178, 1.815], [8.391, 7.753, 7.303], [6.31, 1.15, 9.654], [7.612, 1.735, 1.841], [0.083, 10.024, 3.274]], "O": [[4.224, 5.192, 4.612], [0.062, 4.74, 7.83], [9.622, 7.593, 4.104], [4.001, 7.494, 5.896], [0.677, 7.529, 1.672], [10.085, 2.433, 2.481], [2.647, 4.265, 9.226], [2.218, 6.448, 3.642], [6.523, 0.844, 3.997], [0.518, 6.292, 5.656], [10.144, 3.235, 5.76], [4.848, 2.576, 0.642]], "Si": [[4.227, 9.229, 1.228], [6.973, 8.08, 1.009], [3.007, 10.177, 3.489], [9.231, 3.927, 6.889], [4.391, 6.622, 0.039], [8.034, 5.402, 10.248], [5.557, 5.339, 8.444], [6.818, 0.379, 2.492], [2.617, 5.258, 4.711], [8.718, 1.348, 7.931], [5.084, 9.966, 6.292], [1.042, 5.845, 7.141], [1.349, 2.741, 5.506], [7.638, 2.053, 0.153], [3.258, 3.84, 7.738], [5.205, 4.03, 4.055], [8.846, 8.122, 8.958], [0.605, 0.983, 2.162], [6.208, 2.882, 6.744], [7.819, 9.129, 6.316], [1.136, 8.788, 7.656], [2.826, 2.857, 3.022], [6.998, 5.618, 2.659], [2.219, 4.769, 0.49], [10.306, 0.431, 9.587], [3.378, 6.832, 7.278], [0.177, 6.409, 0.621], [6.589, 9.995, 8.809], [5.114, 1.353, 4.594], [4.76, 4.064, 1.183], [0.12, 10.156, 5.016], [7.591, 4.888, 4.808], [4.948, 1.046, 0.332], [8.627, 3.163, 2.184], [7.629, 6.228, 7.248], [1.663, 1.077, 7.201], [8.966, 9.025, 3.497], [5.668, 7.136, 5.506], [2.229, 7.276, 2.217]]}}, "structure_relaxed_by_dft": {"cubic_cell_side_angstrom": 10.306, "positions_angstrom": {"B": [[3.7, 9.921, 8.678], [0.152, 7.549, 5.224]], "N": [[5.22, 7.89, 0.885], [3.799, 10.178, 10.126], [0.662, 8.739, 5.925], [4.351, 2.608, 3.78], [5.465, 1.4, 6.268], [6.037, 6.125, 6.782], [2.879, 6.451, 0.829], [9.298, 6.658, 9.794], [8.717, 9.817, 5.045], [0.138, 1.185, 7.933], [7.621, 9.094, 2.367], [3.078, 3.914, 1.699], [1.216, 1.031, 5.493], [8.13, 3.753, 0.538], [0.882, 0.559, 0.612], [5.673, 4.556, 2.504], [2.252, 1.255, 2.857], [10.243, 9.085, 8.885], [6.42, 3.682, 5.193], [7.675, 0.016, 7.519], [6.23, 8.767, 5.732], [5.17, 5.119, 10.255], [4.992, 3.783, 7.741], [7.494, 6.443, 1.266], [4.352, 6.669, 8.615], [2.382, 2.614, 6.955], [1.765, 7.215, 7.877], [8.254, 4.497, 3.245], [8.795, 1.213, 9.628], [8.502, 5.234, 6.156], [7.405, 8.732, 9.758], [6.702, 6.34, 4.224], [2.422, 9.987, 7.86], [4.044, 10.276, 4.805], [7.273, 5.454, 8.74], [7.964, 2.8, 7.345], [2.648, 5.24, 6.64], [0.589, 4.866, 0.774], [3.034, 8.814, 2.436], [1.948, 3.738, 4.27], [4.946, 9.693, 8.007], [5.244, 0.177, 1.82], [8.392, 7.752, 7.303], [6.313, 1.148, 9.66], [7.613, 1.733, 1.847], [0.092, 10.026, 3.263]], "O": [[4.2, 5.195, 4.603], [0.062, 4.732, 7.83], [9.631, 7.587, 4.102], [4.0, 7.482, 5.897], [0.669, 7.539, 1.666], [10.086, 2.421, 2.482], [2.642, 4.261, 9.231], [2.208, 6.462, 3.636], [6.529, 0.853, 4.009], [0.554, 6.28, 5.648], [10.134, 3.224, 5.759], [4.84, 2.579, 0.647]], "Si": [[4.232, 9.228, 1.227], [6.973, 8.077, 1.009], [3.006, 10.175, 3.492], [9.227, 3.924, 6.886], [4.385, 6.62, 0.035], [8.04, 5.394, 10.24], [5.556, 5.34, 8.438], [6.821, 0.381, 2.506], [2.589, 5.27, 4.713], [8.703, 1.348, 7.928], [5.086, 9.969, 6.285], [1.046, 5.835, 7.15], [1.345, 2.74, 5.496], [7.639, 2.043, 0.159], [3.252, 3.839, 7.742], [5.201, 4.043, 4.056], [8.845, 8.117, 8.957], [0.625, 0.982, 2.154], [6.202, 2.889, 6.739], [7.816, 9.126, 6.316], [1.132, 8.783, 7.661], [2.822, 2.867, 3.025], [6.998, 5.616, 2.65], [2.203, 4.763, 0.495], [0.001, 0.43, 9.581], [3.367, 6.831, 7.279], [0.179, 6.415, 0.612], [6.58, 9.986, 8.806], [5.11, 1.363, 4.595], [4.757, 4.072, 1.181], [0.128, 10.147, 5.015], [7.601, 4.888, 4.808], [4.953, 1.051, 0.34], [8.632, 3.162, 2.185], [7.637, 6.221, 7.248], [1.657, 1.08, 7.202], [8.972, 9.019, 3.491], [5.671, 7.132, 5.508], [2.228, 7.283, 2.213]]}}, "notes_on_the_results": {"known_limit": "Over the 6 cells of amorphous Si₉₅B₅ oxynitride with 80% N, 2 of the 12 B atoms have only two neighbours. The learned potential's fast quench often leaves such atoms, so boron's coordination here, and the properties that depend on it, needn't be a real glass's."}, "run_times": ["melt and quench on the learned potential PET-MAD-S 1.6 (with VASP's single points, to correct its pressure), 6 runs (99 to 101 atoms): 3,692 to 7,704 s each on 4 vCPUs (Intel Xeon).", "r²SCAN+rVV10 relaxation in VASP, 6 runs (99 to 101 atoms): 167 to 698 s each on 16 vCPUs (AMD EPYC, Intel Xeon).", "r²SCAN response to a field in VASP, 4 runs (99 to 101 atoms): 848 to 952 s each on 16 vCPUs (AMD EPYC).", "r²SCAN+rVV10 force constants in VASP, 4 runs (99 to 101 atoms): 463 to 777 s each on 16 vCPUs (AMD EPYC, Intel Xeon).", "r²SCAN+rVV10 elastic constants in VASP, 6 runs (99 to 101 atoms): 443 to 1,019 s each on 16 vCPUs (AMD EPYC, Intel Xeon).", "HSE06 levels in VASP, 4 runs (99 to 101 atoms): 110 to 166 s each on 16 vCPUs (AMD EPYC).", "r²SCAN optical spectrum in VASP, 4 runs (99 to 101 atoms): 214 to 507 s each on 16 vCPUs (AMD EPYC, Intel Xeon)."]}